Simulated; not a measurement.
{"formula": "NaCdCl3", "space_group": "R-3", "property": "relaxed structure and formation energy", "method": {"name": "r²SCAN+rVV10", "program": "dft"}, "notes": ["A learned potential took the relaxation's first steps, and DFT finished it. No distortion of lower symmetry was looked for, except any that an order of spins or orbitals brings, so the crystal may be unstable against one.", "The hull is built from a list of measured and predicted phases of these elements, in the same method. Most of those were relaxed by a learned potential and then loosely by DFT, which in a few left the potential's cell as it was.", "The formation energy is relative to bcc Na, hcp Cd and Cl₂ molecules.", "The gap of a halide in r²SCAN+rVV10 is typically 25 to 35% too narrow, by our tests."], "structure": {"cell": {"a": 6.727, "c": 18.522}, "sites": [["Na", "6c", 0, 0, 0.1476], ["Cd", "6c", 0, 0, 0.3435], ["Cl", "18f", 0.0156, 0.3668, 0.9193]], "relaxed_in": "r²SCAN+rVV10", "before_relaxation": {"source": "a calculated one, made by putting other elements into a structure from the Materials Project or the Crystallography Open Database and relaxing it with the learned potential PET-OMat", "space_group": "R-3", "cell": {"a": 6.841, "c": 19.206}, "sites": [["Na", "6c", 0, 0, 0.1462], ["Cd", "6c", 0, 0, 0.3433], ["Cl", "18f", 0.0164, 0.3705, 0.9205]]}}, "values": {"formation_energy_eV_per_atom": -1.712, "energy_above_hull_meV_per_atom": 6, "cohesive_energy_eV_per_atom": 2.99, "band_gap_eV": 4.48, "gap_is_direct": false, "least_direct_gap_eV": 4.57, "density_g_per_cm3": 3.32, "volume_Å3_per_atom": 24.19, "magnetic_order": "none", "dimensions_of_bonding": 3, "is_polar": false, "nearest_neighbours_Å": {"Cd–Cl": 2.6, "Na–Cl": 2.72}, "neighbours": {"Na": "6 Cl (3 at 2.72 and 3 at 2.85 Å) [NaCl₆ octahedron, angles 78 to 101°]", "Cd": "6 Cl (3 at 2.60 and 3 at 2.68 Å) [CdCl₆ octahedron, angles 85 to 97°]", "Cl": "2 Cd at 2.60 and 2.68 Å and 2 Na at 2.72 and 2.85 Å"}, "shortest_distances_of_other_pairs_Å": {"Na–Cd": 3.63, "Cd–Cd": 3.9, "Na–Na": 3.95}, "lowest_mixture_of_other_formulas": [{"formula": "CdCl2", "space_group": "R-3m", "share_of_atoms": 0.5, "formation_energy_eV_per_atom": -1.429, "structure_is_from": "the Materials Project"}, {"formula": "Na6CdCl8", "space_group": "Fm-3m", "share_of_atoms": 0.5, "formation_energy_eV_per_atom": -2.006, "structure_is_from": "the Materials Project"}], "energy_above_that_mixture_meV_per_atom": 6}, "notes_on_the_results": {"notes": ["Through its 6 Cl, Na shares a face with 1 Cd, edges with 3 Na, and corners with 9 Cd. Through its 6 Cl, Cd shares a face with 1 Na, edges with 3 Cd, and corners with 9 Na.", "Another structure of this formula, one built by analogy with a form of KCdCl₃, in space group Pnma, lies 16 meV per atom above the crystal.", "No moments survive from a start with parallel spins.", "The band gap is indirect, from a point near k = (0.37, −0.17, 0.32) to Γ. The least direct gap lies at Γ. Here k is in the reciprocal axes of the conventional cell."], "on_the_method": {"known_error": "On compounds with a large volume per atom in our tests, it missed measured formation enthalpies by 0.06 eV per atom and volumes by 1.7% on average. Its competing phases and elements may have used any of our builds. Put on one zero, their energies agreed within 0.13 meV per atom in nine of ten, but about one magnetic run in fifty ended in another state."}}, "run_times": {"relaxation_and_ground_state": ["The learned potential PET-MAD, first guess at the structure, which DFT may not use (10 atoms): 14 s on 4 vCPUs (Intel Xeon).", "r²SCAN+rVV10 single point, 2 runs (10 atoms): 11 s (50 k-points, spin-polarised) and 14 s (196 k-points) on 4 vCPUs (Intel Xeon).", "r²SCAN+rVV10 relaxation (10 atoms, 50 k-points, 5 steps): 5 s on 16 vCPUs (AMD EPYC).", "r²SCAN+rVV10 single point with band energies, 3 runs (10 atoms, 50 k-points): from 9 s (bands at 21 k-points) to 14 s (bands at 41 k-points) on 4 vCPUs (Intel Xeon), summing to 33 s.", "Together these used 6.1 vCPU-minutes."]}}